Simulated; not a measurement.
{"step": "CH3C(CH3)NCCH2* → CH3C(CH2)NCCH2* + H*", "face": "NiSi₂(111)", "about": "Part of a network of reactions for the thermal atomic layer deposition of NiSi2 on itself. The slab was cut from the crystal at rev-vdW-DF2's lattice (a = 5.437 Å), and is 10.9 Å thick, with its lowest 50% of atoms held and Si outermost. In rev-vdW-DF2 it had the lowest surface energy of 18 endings of 9 low-index faces that aren't polar, each in its smallest cell, at chemical potentials midway between those of the film's equilibria with its two neighbouring solids. In rev-vdW-DF2's tests of this slab with Cl, CO and an adatom, a finer k-mesh than the energies' moved an energy of adsorption by up to 0.02 eV (2.5%), a wider cell (where the site was the same) by 0.009 eV (1.1%), and more held layers by 0.01 eV (1.2%), where the percentages are of those energies' mean size.", "method": "Plane-wave PAW DFT in our DFT code. rev-vdW-DF2 made the structures and vibrations, from starts that learned potentials proposed, and r²SCAN+rVV10, optB88-vdW and RPBE are single points on those structures. optB88-vdW is close kin to rev-vdW-DF2, so their agreement shows little, and RPBE has no dispersion, so it binds large fragments too weakly. A star marks what is adsorbed. Each fragment is alone in its cell on a clean face, where a film that grows is crowded and rough. Energies are electronic, with no zero-point energy unless they say so. The slab is Ni36Si72, with its lowest 54 atoms held, in a cell of 1.15 nm² by 30 Å, with a dipole correction. Its k-mesh is 2×2 shifted for structures and 3×3 shifted for energies, which are extrapolated from a Gaussian smearing of 0.2 eV. Each energy had a search for lower electronic states. rev-vdW-DF2's also tested for a magnet, and the other methods have spin only where it found one. Wavenumbers are with the slab held still, so by the reduced mass the stretch of a bond to one of its atoms is too low, by up to about half where that atom is much the lighter. Reactants and products are each at their lowest found, and apart, from runs that aren't among those timed here. Atoms count as bonded within 1.22 times the sum of their covalent radii plus 0.1 Å, and hollows of different stacking aren't told apart.", "search": "The learned potential PET-MAD began 18 scans and 40 guesses with the bonds half made, and refined the lowest, which it also tried at 24 other places. Another learned potential climbed from 32 copies of the lowest tops. DFT tried 2 of the lowest paths, and a lower one may exist. Moves between sites and conformers are taken to be faster than the step. One calculator jumped between all these structures, which is the likely cause of any warning on its trajectory's energy.", "known_errors": ["Against 15 barriers of small molecules on Ru, Rh, Ir and NiAl, derived from measurements (three are those of functionals that match molecular beams, one of them RPBE), the mean absolute error was 0.41 eV (46% of the mean size) in rev-vdW-DF2, 0.50 (55%) in r²SCAN+rVV10, 0.35 (39%) in optB88-vdW and 0.16 (18%) in RPBE. On average rev-vdW-DF2 put the 7 from the gas 0.56 eV (77%) too low, the 5 splittings on the surface 0.29 eV (31%) too low and the 3 recombinations 0.28 eV (22%) too high. In rev-vdW-DF2, 29 differences between them of over 0.2 eV (0.87 on average) were 58% off, and 86% had the right sign. So rev-vdW-DF2 missed our pass mark (0.2 eV and 25%, with differences under 50% off and 85% right in sign). RPBE met it. Trends between faces are barely tested. No measured case had a halogen, a precursor or a large ligand, or was on Mo or a silicide.", "A random 162 steps were searched again on PET-MAD alone, about three times as hard and from another seed. In rev-vdW-DF2 its top was over 0.1 eV lower (about 14% of a typical barrier) in 24, and that much higher in 11. Only 10 of the lower ones were converged saddles that lead to the products, and those were at most 0.5 eV lower.", "As a test of the program alone, VASP made r²SCAN+rVV10 single points on the same structures for 1099 steps of smaller fragments without spin. Its barriers differed from our DFT code's by a mean 0.004 eV (0.6% of their mean size), and by at most 0.03."], "outcome": "The top is a saddle that was converged on DFT's forces, with a negative curvature along its mode. DFT relaxations from its two sides gave the structures before and after it. Those could stop at 0.05 eV/Å, so either may be a shelf and no true minimum.", "top_above_the_reactants_eV": {"rev-vdW-DF2": 0.78, "r²SCAN+rVV10": 0.83, "optB88-vdW": 0.78, "RPBE": 0.9, "range": "0.12 eV, 15% of their mean size (0.05 eV without RPBE)"}, "reaction_energy_eV": {"rev-vdW-DF2": 0.08, "r²SCAN+rVV10": -0.05, "optB88-vdW": 0.03, "RPBE": 0.09, "range": "0.14 eV, of values near zero (0.13 eV without RPBE)", "signs": "differ"}, "rates": {"about": "By transition-state theory, at kT/h over the highest in free energy of the top and the two sides, with no tunnelling, diffusion or count of equivalent paths. Where two fragments meet, a constant is per site, and is to be multiplied by both coverages. The adsorbate's atoms vibrate harmonically on a rigid slab, with imaginary modes and those under 50 cm⁻¹ raised to that, which understates the entropy of what is loosely bound.", "°C": [200, 300, 400], "forward": {"rev-vdW-DF2_zero_point_change_to_the_top_eV": -0.16, "rev-vdW-DF2_prefactor_over_the_top_at_300_°C_per_s": "5.1e+11", "log10_rate_constant_per_s": {"rev-vdW-DF2": [5.0, 6.2, 7.1], "r²SCAN+rVV10": [4.5, 5.8, 6.7], "optB88-vdW": [5.0, 6.2, 7.0], "RPBE": [3.8, 5.2, 6.2], "range": [1.2, 1.0, 0.9], "range_without_RPBE": [0.5, 0.4, 0.4]}}, "backward": {"rev-vdW-DF2_zero_point_change_to_the_top_eV": -0.06, "rev-vdW-DF2_prefactor_over_the_top_at_300_°C_per_s": "4.4e+12", "log10_rate_constant_per_s": {"rev-vdW-DF2": [5.7, 7.0, 7.8], "r²SCAN+rVV10": [3.8, 5.4, 6.5], "optB88-vdW": [5.2, 6.5, 7.5], "RPBE": [4.6, 6.0, 7.0], "range": [1.9, 1.6, 1.3], "range_without_RPBE": [1.9, 1.6, 1.3]}}}, "in_rev-vdW-DF2": {"apart": {"CH3C(CH3)NCCH2*": "C to 1 Si; C to 1 Ni and 1 Si; N to 1 Si", "CH3C(CH2)NCCH2*": "C to 1 Si (×2); C to 1 Ni and 1 Si", "H*": "H to 1 Si"}, "along_the_path": {"before": {"eV_against_the_top_on_the_structures_mesh": -0.81, "parting_C7–H8_Å": 1.11, "bonded": "C to 1 Si; C to 1 Ni and 1 Si; N to 1 Si"}, "top": {"eV_against_the_top_on_the_structures_mesh": 0.0, "parting_C7–H8_Å": 1.6, "bonded": "C to 1 Si; C to 1 Ni and 1 Si; N to 1 Si; H to 1 Si"}, "after": {"eV_against_the_top_on_the_structures_mesh": -0.54, "parting_C7–H8_Å": 3.82, "bonded": "C to 1 Si; C to 1 Ni and 1 Si; N to 1 Si; H to 1 Si"}}, "at_the_top": {"bonds_to_the_slab_Å": {"C1–Si(s)": [1.95], "C4–Si(s)": [1.94], "C4–Ni(s)": [2.04], "N5–Si(s)": [1.84], "H8–Si(s)": [1.7]}, "own_bonds_Å": {"C1–C4": 1.52, "C4–N5": 1.45, "N5–C6": 1.37, "C6–C7": 1.39, "C6–C11": 1.5}, "bader_charge_e": -2.02, "bader_charges_e": {"C1": -0.58, "C4": -0.41, "N5": -1.4, "C6": 0.44, "C7": -0.08, "C11": 0.03}, "work_function_eV": {"clean": 4.74, "with_it": 4.06}, "d_band_centre_of_the_bonded_atoms_when_clean_eV": -2.67, "largest_move_of_a_slab_atom_Å": 0.21, "wavenumbers_cm-1": "931i 85 116 146 166 215 269 277 304 423 462 486 516 530 634 657 733 824 851 897 971 988 1008 1014 1057 1065 1079 1129 1316 1351 1362 1371 1423 1431 1515 2924 2933 2996 3002 3035 3046 3127", "structure_Å": "C1 0.00 0.00 1.62; H2 0.76 0.14 2.40; H3 -0.99 0.31 2.01; C4 0.02 -1.41 1.05; N5 1.09 -2.28 1.51; C6 0.92 -3.12 2.58; C7 1.68 -4.27 2.72; H8 0.92 -5.16 1.63; H9 2.63 -4.37 2.18; H10 1.59 -4.84 3.64; C11 -0.28 -2.90 3.45; H12 -0.16 -3.45 4.39; H13 -1.19 -3.27 2.95; H14 -0.44 -1.84 3.67; Si(s) 0.35 1.03 0.00; Ni(s) 0.40 -1.19 -0.94; Si(s) -1.46 -2.23 0.12; Si(s) 2.21 -2.34 0.04; Si(s) 0.42 -5.59 0.07"}}, "run_times": ["a search for a fragment's poses with the learned potential PET-MAD (122 atoms): 808 s on 16 vCPUs (AMD EPYC).", "a search for a step's saddles with the learned potential PET-MAD (122 atoms): 1,927 s on 16 vCPUs (AMD EPYC).", "rev-vdW-DF2 search for a saddle and its ends in our DFT code, with the learned potential PET-MAD choosing the steps (122 atoms): 892 s on 16 vCPUs (AMD EPYC).", "rev-vdW-DF2 relaxation of a slab in our DFT code (108 atoms): 33 s on 16 vCPUs (AMD EPYC).", "rev-vdW-DF2 single point on a slab in our DFT code, with a search for lower electronic states, 3 runs (108 to 122 atoms): 26 to 335 s each on 16 vCPUs (AMD EPYC).", "r²SCAN+rVV10 single point on a slab in our DFT code, with a search for lower electronic states, 2 runs (108 to 122 atoms): 154 to 276 s each on 16 vCPUs (AMD EPYC).", "optB88-vdW single point on a slab in our DFT code, with a search for lower electronic states, 2 runs (108 to 122 atoms): 47 to 91 s each on 16 vCPUs (AMD EPYC, Intel Xeon).", "RPBE single point on a slab in our DFT code, with a search for lower electronic states, 2 runs (108 to 122 atoms): 34 to 79 s each on 16 vCPUs (AMD EPYC, Intel Xeon).", "searches for saddles and their ends with a learned potential, and not DFT (122 atoms): 14 s on one shared H100.", "rev-vdW-DF2 force constants of an adsorbate by finite differences in our DFT code, 3 runs (122 atoms): 536 to 649 s each on 16 vCPUs (AMD EPYC)."]}